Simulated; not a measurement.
{"formula": "Y6PtTe3Se2", "space_group": "C2/m", "property": "relaxed structure and formation energy", "method": {"name": "r²SCAN+rVV10", "program": "dft"}, "notes": ["A learned potential took the relaxation's first steps, and DFT finished it. No distortion of lower symmetry was looked for, except any that an order of spins or orbitals brings, so the crystal may be unstable against one.", "The values with spin–orbit coupling rest on a further run, with no atom moved and the spins started along c. All the others leave it out.", "The hull is built from a list of measured and predicted phases of these elements, in the same method. Most of those were relaxed by a learned potential and then loosely by DFT, which in a few left the potential's cell as it was.", "In our tests the cohesive energies of 22 transition metals missed by 0.4 eV per atom on average, and a compound carries its elements' errors in proportion.", "The states at the Fermi level are averaged over about 0.1 eV.", "A label such as Y1 counts that element's sites, in the structure's order.", "The formation energy is relative to hcp Y (ferromagnetic in r²SCAN+rVV10, unlike the real metal; the moments lower that metal by about 40 meV per Y atom), fcc Pt, trigonal Te and trigonal Se.", "Our list of phases has no other structure of this formula, so none was compared."], "caution": "Some of these results are doubtful; see the notes after them.", "values": {"formation_energy_eV_per_atom": -1.71, "energy_above_hull_meV_per_atom": 27, "cohesive_energy_eV_per_atom": 5.47, "band_gap_eV": 0.0, "states_at_fermi_level_per_eV_per_atom": 0.45, "unenhanced_sommerfeld_coefficient_mJ_per_K2_per_mol_of_atoms": 1.06, "density_g_per_cm3": 6.57, "volume_Å3_per_atom": 26.71, "magnetic_order": "ferromagnetic", "kind_of_order_is_decided_in_this_method": false, "net_moment_μB_per_formula_unit": 0.45, "formation_energy_with_spin_orbit_eV_per_atom": -1.706, "band_gap_with_spin_orbit_eV": 0.0, "states_at_fermi_level_with_spin_orbit_per_eV_per_atom": 0.44, "dimensions_of_bonding": 3, "is_polar": false, "nearest_neighbours_Å": {"Y–Pt": 2.78, "Y–Se": 2.87, "Y–Te": 3.07}, "neighbours": {"Y1": "1 Pt at 2.78 Å, 2 Se at 2.92 Å and 3 Te (1 at 3.11 and 2 at 3.13 Å)", "Y2": "3 Se (2 at 2.87 and 1 at 2.89 Å) and 3 Te (2 at 3.07 and 1 at 3.09 Å) [YSe₃Te₃ octahedron, angles 85 to 92°]", "Y3": "2 Pt at 2.79 Å, 1 Se at 3.00 Å and 3 Te (1 at 3.16 and 2 at 3.19 Å)", "Pt": "6 Y (2 at 2.78 and 4 at 2.79 Å) [octahedron, angles 85 to 95°]", "Te1": "6 Y (2 at 3.09 and 4 at 3.19 Å)", "Te2": "6 Y at 3.07 to 3.16 Å", "Se": "6 Y at 2.87 to 3.00 Å"}, "shortest_distances_of_other_pairs_Å": {"Y–Y": 3.76}, "lowest_mixture_of_other_formulas": [{"formula": "Y6PtTe5", "space_group": "C2/m", "share_of_atoms": 0.6, "formation_energy_eV_per_atom": -1.583, "structure_is_from": "Alexandria"}, {"formula": "Y6PtSe5", "space_group": "C2/m", "share_of_atoms": 0.4, "formation_energy_eV_per_atom": -1.968, "structure_is_from": "Alexandria"}], "energy_above_that_mixture_meV_per_atom": 27}, "structure": {"cell": {"a": 18.57, "b": 4.129, "c": 8.633, "beta": 104.42}, "sites": [["Y", "4i", 0.1547, 0, 0.0919], ["Y", "4i", 0.1712, 0, 0.5683], ["Y", "4i", 0.4981, 0, 0.781], ["Pt", "2a", 0, 0, 0], ["Te", "2c", 0, 0, 0.5], ["Te", "4i", 0.3275, 0, 0.1686], ["Se", "4i", 0.3318, 0, 0.6635]], "relaxed_in": "r²SCAN+rVV10", "before_relaxation": {"source": "a calculated one from the Alexandria database", "space_group": "C2/m", "cell": {"a": 18.69, "b": 4.154, "c": 8.672, "beta": 104.29}, "sites": [["Y", "4i", 0.1564, 0, 0.0935], ["Y", "4i", 0.1718, 0, 0.5675], ["Y", "4i", 0.4977, 0, 0.78], ["Pt", "2a", 0, 0, 0], ["Te", "2c", 0, 0, 0.5], ["Te", "4i", 0.3284, 0, 0.1688], ["Se", "4i", 0.3323, 0, 0.6645]]}}, "notes_on_the_results": {"notes": ["Its moments are too faint for the states to be ranked, so the kind of order isn't decided.", "Through its 3 Te and 2 Se, Y1 shares edges with 8 Y, and corners with 9 Y (Y–Se/Te–Y 79 to 176°). Through its 3 Te and 3 Se, Y2 shares edges with 12 Y, and corners with 6 Y (Y–Se/Te–Y 174 to 180°). Through its 3 Te and 1 Se, Y3 shares edges with 5 Y, and corners with 10 Y (Y–Se/Te–Y 79 to 180°). That count leaves out Pt.", "DFT often gives a metal weak moments that the real one lacks, so this one's may not be real."], "on_the_method": {"known_error": "On compounds with a large volume per atom in our tests, it missed measured formation enthalpies by 0.06 eV per atom and volumes by 1.7% on average. Its competing phases and elements may have used any of our builds. Put on one zero, their energies agreed within 0.13 meV per atom in nine of ten, but about one magnetic run in fifty ended in another state."}}, "run_times": {"relaxation_and_ground_state": ["The learned potential PET-MAD, first guess at the structure, which DFT may not use (12 atoms): 16 s on 4 vCPUs (AMD EPYC).", "r²SCAN+rVV10 single point (12 atoms, 36 k-points, spin-polarised): 22 s on 4 vCPUs (AMD EPYC).", "r²SCAN+rVV10 single point, 10 runs (12 atoms): from 8 s (108 k-points, light settings) to 37 s (288 k-points, spin-polarised) on 16 vCPUs (AMD EPYC), summing to 2.8 min.", "r²SCAN+rVV10 relaxation (12 atoms, 135 k-points, spin-polarised, 5 steps): 35 s on 16 vCPUs (AMD EPYC).", "r²SCAN+rVV10 single point with band energies (12 atoms, 288 k-points, bands at 225 k-points, spin-polarised): 69 s on 16 vCPUs (AMD EPYC).", "r²SCAN+rVV10 single point with density of states (12 atoms, 80 k-points, 640-point k-mesh for the density of states, spin-polarised): 31 s on 16 vCPUs (AMD EPYC).", "r²SCAN+rVV10+SOC single point with density of states (12 atoms, 80 k-points, 640-point k-mesh for the density of states): 98 s on 16 vCPUs (AMD EPYC).", "Together these used 1.8 vCPU-hours."]}}